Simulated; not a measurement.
{"formula": "Ge0.933Hg0.067Te", "space_group": "R3m", "property": "random alloy", "of": {"alloy": "Ge1-xHgxTe", "x": 0.067}, "method": {"name": "r²SCAN+rVV10 on a special quasirandom cell of 60 atoms, at 0 K and without the entropy of mixing", "program": "Our DFT code, and icet 4.0 for the arrangement", "known_error": "We have no test on such alloys, and in our tests on eight alloys of two metals, the mixing energy missed the measured or fitted one by 17 meV per atom on average, and by 48 in Cu–Au."}, "notes": ["In our tests two codes' mixing energies differed by up to 1.3 meV per atom, which here would be 0.04 eV in the interaction parameter.", "Neither end member was found to have moments, and the cell was calculated without spin.", "The cell holds only 2 Hg atoms, so it is a rough stand-in for a random alloy.", "The distances are means over each shared site's 6 nearest atoms.", "Our list of phases has no other structure of this formula, so none was compared."], "caution": "Some of these results are doubtful; see the notes after them.", "values": {"mixing_energy_meV_per_atom": 4.6, "interaction_parameter_eV_per_shared_site": 0.147, "formation_energy_eV_per_atom": -0.042, "density_g_per_cm3": 6.37, "volume_Å3_per_atom": 27.21, "volume_above_vegards_law_percent": 0.1, "mean_nearest_neighbour_distances_Å": {"Ge–Te": 3.02, "Hg–Te": 3.1}}, "structure": {"cell": {"a": 4.177, "c": 10.808}, "sites": [[{"Ge": 0.933, "Hg": 0.067}, "3a", 0, 0, 0], ["Te", "3a", 0, 0, 0.4684]], "relaxed_in": "r²SCAN+rVV10", "starting_structure": "one between the relaxed GeTe and HgTe, both begun in the structure of GeTe, which is a calculated one from the Materials Project"}, "ground_state": {"method": "r²SCAN+rVV10", "program": "our DFT code", "energy_above_hull_meV_per_atom": 33}, "repeats": [{"of": "a random alloy's supercell", "report": ["VASP and our DFT code each calculated the alloy's cell and its end members' again in r²SCAN+rVV10, with the atoms held. The cell had fewer k-points than for its values, whose error the two codes share.", "VASP's mixing energy is 0.2 meV per atom lower, and its forces on the cell differ by up to 0.02 eV/Å."], "run_times": {"this_calculation": ["Our DFT code, r²SCAN+rVV10 single point (60 atoms, 3×3×3 k-mesh): 1.9 min on 16 vCPUs (AMD EPYC).", "Our DFT code, r²SCAN+rVV10 single point, 2 runs (2 atoms): 7 s (9×9×9 k-mesh) and 8 s (16×16×16 k-mesh) on 4 vCPUs (AMD EPYC)."]}}], "notes_on_the_results": {"notes": ["The cell has no gap in r²SCAN+rVV10, so HSE06 wasn't run.", "By a learned potential, HgTe would distort in this structure and gain 65 meV per atom. Its energy and volume leave that out, while the alloy's cell was free to distort, so the mixing energy may be too low, and the departure from Vegard's law may be the distortion's.", "Among measured and predicted phases the hull is of GeTe (R-3m) and HgTe (F-43m), and lies 28 meV per atom below the end members in this structure, from which the mixing energy is taken.", "The mixing energy takes the end members on their usual meshes, and would be 3.5 meV per atom with them on the cell's own k-points. In our tests on small cells of metals, the k-points left errors of up to 4 meV per atom in the mixing energy.", "The structure is the supercell's average, in GeTe's symmetry, and the atoms lie up to 0.20 Å from its sites. A learned potential took the relaxation's first steps, and DFT finished it.", "The formation energy is relative to diamond Ge, solid Hg and trigonal Te."]}, "run_times": {"this_property": ["Our DFT code, r²SCAN+rVV10 single point, 9 runs (2 atoms): from 4 s (196 k-points, spin-polarised) to 39 s (1,920 k-points) on 4 vCPUs, summing to 1.9 min.", "Our DFT code, r²SCAN+rVV10 single point (60 atoms, 64 k-points): 4.3 min on 16 vCPUs (AMD EPYC).", "Our DFT code, r²SCAN+rVV10 relaxation, 6 runs (2 atoms): from 7 s (7×7×7 k-mesh, 8 steps) to 25 s (12×12×12 k-mesh, 6 steps) on 4 vCPUs, summing to 75 s.", "Our DFT code, r²SCAN+rVV10 relaxation (60 atoms, 3×3×3 k-mesh, 6 steps): 4.2 min on 16 vCPUs (AMD EPYC).", "Our DFT code, r²SCAN+rVV10 single point with band energies, 4 runs (2 atoms): from 7 s (432 k-points, bands at 11 k-points) to 11 s (432 k-points, bands at 249 k-points) on 4 vCPUs, summing to 33 s.", "Our DFT code, r²SCAN+rVV10+SOC single point with band energies (2 atoms, 6×6×6 k-mesh, bands at 10 k-points): 8 s on 4 vCPUs (Intel Xeon Platinum 8259CL).", "The learned potential PET-MAD, first guess at the structure, which DFT may not use (2 atoms): 8 s on 4 vCPUs (AMD EPYC).", "The learned potential PET-MAD, relaxations of the shaken end members, with the choice of their supercell (60 atoms): 1.8 min on 4 vCPUs (Intel Xeon).", "icet and the learned potential PET-MAD, search for a special quasirandom structure, and its relaxation to start DFT from (60 atoms): 29 s on 4 vCPUs (Intel Xeon).", "Together these used 2.7 vCPU-hours.", "Of these, the runs added for a random alloy's supercell (methods run: r²SCAN+rVV10, a learned potential) used 2.7 vCPU-hours.", "A calculation may also rest on runs that weren't added for it.", "Its runs, timed or not, include those on its pure end members."]}}